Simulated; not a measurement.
{"formula": "NbNiPd6", "space_group": "Fmmm", "property": "relaxed structure and formation energy", "method": {"name": "r²SCAN", "program": "dft", "known_error": "On magnetic metals in our tests, it missed measured formation enthalpies by 0.08 eV per atom and volumes by 2% on average. Its competing phases and elements may have used any of our builds. Put on one zero, their energies agreed within 0.13 meV per atom in nine of ten, but about one magnetic run in fifty ended in another state."}, "notes": ["A learned potential took the relaxation's first steps, and DFT finished it. No distortion of lower symmetry was looked for, except any that an order of spins or orbitals brings, so the crystal may be unstable against one.", "The hull is built from a list of measured and predicted phases of these elements, in the same method. Most of those were relaxed by a learned potential and then loosely by DFT, which in a few left the potential's cell as it was.", "In our tests the cohesive energies of 22 transition metals missed by 0.4 eV per atom on average, and a compound carries its elements' errors in proportion.", "The states at the Fermi level are averaged over about 0.1 eV.", "A label such as Pd1 counts that element's sites, in the structure's order.", "The formation energy is relative to bcc Nb, ferromagnetic fcc Ni and fcc Pd (ferromagnetic in r²SCAN, unlike the real metal; the moments lower that metal by about 10 meV per Pd atom).", "Our list of phases has no other structure of this formula, so none was compared."], "caution": "Some of these results are doubtful; see the notes after them.", "structure": {"cell": {"a": 5.522, "b": 7.622, "c": 11.11}, "sites": [["Nb", "4a", 0, 0, 0], ["Ni", "4b", 0, 0, 0.5], ["Pd", "8i", 0, 0, 0.2506], ["Pd", "16j", 0.25, 0.25, 0.1212]], "relaxed_in": "r²SCAN", "before_relaxation": {"source": "a calculated one from the Alexandria database", "space_group": "Fmmm", "cell": {"a": 5.566, "b": 7.741, "c": 11.213}, "sites": [["Nb", "4a", 0, 0, 0], ["Ni", "4b", 0, 0, 0.5], ["Pd", "8i", 0, 0, 0.2508], ["Pd", "16j", 0.25, 0.25, 0.1213]]}}, "values": {"formation_energy_eV_per_atom": -0.229, "energy_above_hull_meV_per_atom": 70, "cohesive_energy_eV_per_atom": 4.69, "band_gap_eV": 0.0, "states_at_fermi_level_per_eV_per_atom": 0.45, "unenhanced_sommerfeld_coefficient_mJ_per_K2_per_mol_of_atoms": 1.05, "density_g_per_cm3": 11.22, "volume_Å3_per_atom": 14.61, "magnetic_order": "antiferromagnetic", "kind_of_order_is_decided_in_this_method": false, "net_moment_μB_per_formula_unit": 0.0, "dimensions_of_bonding": 3, "is_polar": false, "nearest_neighbours_Å": {"Pd–Pd": 2.69, "Nb–Pd": 2.71, "Ni–Pd": 2.71}, "neighbours": {"Nb": "10 Pd (8 at 2.71 and 2 at 2.78 Å) and 2 Ni at 2.76 Å [cuboctahedron]", "Ni": "10 Pd (8 at 2.71 and 2 at 2.77 Å) and 2 Nb at 2.76 Å [cuboctahedron]", "Pd1": "10 Pd (4 at 2.75 and 6 at 2.76 Å), 1 Ni at 2.77 Å and 1 Nb at 2.78 Å [cuboctahedron]", "Pd2": "8 Pd at 2.69 to 2.86 Å, 2 Nb at 2.71 Å and 2 Ni at 2.71 Å [cuboctahedron]"}, "lowest_mixture_of_other_formulas": [{"formula": "NbPd8", "space_group": "I4/mmm", "share_of_atoms": 0.75, "formation_energy_eV_per_atom": -0.299, "structure_is_from": "OQMD"}, {"formula": "NbNi4Pd", "space_group": "F-43m", "share_of_atoms": 0.188, "formation_energy_eV_per_atom": -0.281, "structure_is_from": "Alexandria"}, {"formula": "NbPd5", "space_group": "Cmmm", "share_of_atoms": 0.062, "formation_energy_eV_per_atom": -0.357, "structure_is_from": "Alexandria"}], "energy_above_that_mixture_meV_per_atom": 70}, "notes_on_the_results": {"notes": ["The magnetic order is undecided, since the lowest states are too close to rank with confidence. Only some starts reach its moments, and DFT often gives such a metal moments that the real one lacks, so this one's may not be real."]}, "run_times": {"relaxation_and_ground_state": ["The learned potential PET-OMat, first guess at the structure, which DFT may not use (8 atoms): 8 s on 4 vCPUs (Intel Xeon).", "r²SCAN single point, 9 runs (8 atoms): from 13 s (384 k-points, light settings) to 30 s (384 k-points, spin-polarised, light settings) on 4 vCPUs (Intel Xeon), summing to 3.3 min.", "r²SCAN single point, 5 runs (16 atoms, spin-polarised): from 11 s (192 k-points, light settings) to 74 s (252 k-points, light settings) on 16 vCPUs, summing to 2.5 min.", "r²SCAN relaxation, 3 runs: from 7 s (8 atoms, 384 k-points, 4 steps) to 32 s (16 atoms, 486 k-points, spin-polarised, 4 steps) on 16 vCPUs (AMD EPYC), summing to 47 s.", "r²SCAN single point with band energies (16 atoms, 486 k-points, bands at 186 k-points, spin-polarised): 48 s on 16 vCPUs (AMD EPYC).", "Together these used 79 vCPU-minutes."]}}